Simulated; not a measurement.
{"formula": "CaLa3Co", "space_group": "Pm-3m", "property": "orbital make-up of the electronic states", "method": {"name": "r²SCAN, with Löwdin's projections of the states", "program": "our DFT code", "known_error": "In our tests on 61 crystals, our DFT code and VASP agreed within 0.05 eV on a centre and 1 point on a share nine times in ten, but another choice of orbitals often changes a share by 10 to 60% of itself, and typically moves a centre by 0.1 eV, or by 0.3 for an early metal's d and 0.7 for a metal's p."}, "notes": ["Our DFT code projects the states on free atoms' orbitals, made orthogonal by Löwdin's method, and our own script averages over energy, so counts and shares are approximate.", "A shell's centre is the mean energy of the middle 80% of its filled states, over all its element's atoms, and its marks are the means around their 10% and 90% points. Its count includes its share of the bonds, so a formally empty shell has one too.", "Energies are from the Fermi level, and states are counted down to −12 eV, or −17 for La 5d. A shell may have gaps between its marks, so its centre is a mean and needn't be a level. Weight in a distant band can pull a mark far out, and the centre too.", "Densities of states are of both spins, and are converged to about 5%, except beside narrow peaks and in dips. Those at the Fermi level are averaged over about 0.1 eV, so beside a steep edge they take in its tail.", "The rest of the states lies in shells that aren't named, such as most elements' outer s, or in no orbital, as between the atoms. Most metals' empty p shells aren't projected on, so their neighbours' counts and shares take in part of that weight.", "The empty d shell of Ca is projected on for the shares, and not for the counts.", "The d shells of Ca and La are wide enough to take in part of the neighbours' states, so their weight in the filled states and at the Fermi level can be too high.", "The f shell of La is empty in the free atom, so its count is mixed in from other states, and its weight in the filled states and at the Fermi level depends much on the projection.", "The remaining notes are on the crystal's structure and ground state.", "r²SCAN puts the magnetic metals Cr, Fe and Co too low in energy beside many of their compounds, so one that has been made can seem unstable, most of all where that element is among its competing phases.", "r²SCAN can give a metal moments that are too large, or that the real one lacks, and can choose the wrong order."], "values": {"filled_shells": {"La 5d": {"electrons_per_atom": 2.4, "centre_eV": -1.34, "lower_mark_eV": -2.6, "upper_mark_eV": -0.2}, "La 4f": {"electrons_per_atom": 0.1, "centre_eV": -1.18, "lower_mark_eV": -2.3, "upper_mark_eV": -0.1}, "Co 3d": {"electrons_per_atom": 7.9, "centre_eV": -2.03, "lower_mark_eV": -2.6, "upper_mark_eV": -1.3}}, "states_at_the_fermi_level_per_eV_per_atom": 1.22, "mean_states_per_eV_per_atom_in_ranges_from_the_fermi_level": {"−1.5 to 0 eV": 0.95, "−0.3 to 0 eV": 1.02, "0 to 0.3 eV": 1.32, "0 to 1.5 eV": 1.66}, "shares_at_the_fermi_level_percent": {"La 5d": 68, "Ca 3d": 8, "La 4f": 7, "Co 3d": 4, "the rest": 13}, "states_at_the_fermi_level_per_eV_per_atom_of_its_element": {"Ca 3d": 0.49, "La 5d": 1.39, "La 4f": 0.13, "Co 3d": 0.27}}, "structure": {"cell": {"a": 5.589}, "sites": [["Ca", "1a", 0, 0, 0], ["La", "3c", 0, 0.5, 0.5], ["Co", "1b", 0.5, 0.5, 0.5]], "relaxed_in": "r²SCAN", "starting_structure": "a calculated one from the Alexandria database"}, "ground_state": {"method": "r²SCAN", "program": "our DFT code", "energy_above_hull_meV_per_atom": 73, "magnetic_order": "antiferromagnetic"}, "notes_on_the_results": {"notes": ["Within 1.5 eV of the Fermi level the density of states, per eV and atom and averaged over about 0.1 eV, is highest (3.05) at +1.45 eV. Within 1.5 eV of the Fermi level it is lowest (0.57) at −0.80 eV."]}, "run_times": {"this_property": ["Our DFT code, r²SCAN single point with density of states, 4 runs (10 atoms, 6×6×6 k-mesh, 10×10×10 k-mesh for the density of states, spin-polarised): 23 to 33 s each on 16 vCPUs (AMD EPYC), summing to 1.8 min.", "Of these, the runs added for the analysis of the shells (methods run: r²SCAN) used 13 vCPU-minutes.", "Of these, the runs added for the analysis of the Fermi level (methods run: r²SCAN) used 16 vCPU-minutes.", "A calculation may also rest on runs that weren't added for it."]}}